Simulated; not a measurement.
{"formula": "C15H14InNOS", "space_group": "P-1", "property": "orbital make-up of the electronic states", "method": {"name": "r²SCAN+rVV10, with Löwdin's projections of the states", "program": "our DFT code", "known_error": "In our tests on 61 crystals, our DFT code and VASP agreed within 0.05 eV on a centre and 1 point on a share nine times in ten, but another choice of orbitals often changes a share by 10 to 60% of itself, and typically moves a centre by 0.1 eV, or by 0.3 for an early metal's d and 0.7 for a metal's p."}, "notes": ["Our DFT code projects the states on free atoms' orbitals, made orthogonal by Löwdin's method, and our own script averages over energy, so counts and shares are approximate.", "A shell's centre is the mean energy of the middle 80% of its filled states, over all its element's atoms, and its marks are the means around their 10% and 90% points. Its count includes its share of the bonds, so a formally empty shell has one too.", "Energies are from the valence-band top, and states are counted down to −12 eV, or −17 for In 5s. A shell may have gaps between its marks, so its centre is a mean and needn't be a level. Weight in a distant band can pull a mark far out, and the centre too.", "The shares of the highest filled and the lowest empty state are means over any states that are degenerate with them. Those within 0.3 eV can differ, since a flatter band nearby can outweigh that state.", "The rest of the states lies in shells that aren't named, such as most elements' outer s, or in no orbital, as between the atoms.", "These states are calculated without spin–orbit coupling, which would split In 5p.", "The remaining notes are on the crystal's structure and ground state.", "In a crystal of molecules, the gap in r²SCAN+rVV10 was typically 35 to 45% narrower than by G₀W₀ in our tests."], "caution": "Some of these results are doubtful; see the notes after them.", "structure": {"cell": {"a": 7.558, "b": 9.391, "c": 10.275, "alpha": 70.82, "beta": 88.87, "gamma": 75.09}, "sites": [["N", "2i", 0.2213, 0.0835, 0.1235], ["H", "2i", 0.0932, 0.6143, 0.4938], ["H", "2i", 0.0666, 0.1015, 0.5652], ["H", "2i", 0.1039, 0.4872, 0.3212], ["H", "2i", 0.1029, 0.8233, 0.6636], ["H", "2i", 0.1779, 0.6195, 0.6933], ["H", "2i", 0.2091, 0.9543, 0.7982], ["H", "2i", 0.2353, 0.6951, 0.818], ["H", "2i", 0.2758, 0.0687, 0.3936], ["H", "2i", 0.3825, 0.4421, 0.2196], ["H", "2i", 0.4014, 0.432, 0.0506], ["H", "2i", 0.3947, 0.407, 0.4814], ["H", "2i", 0.4563, 0.8311, 0.5738], ["H", "2i", 0.4817, 0.26, 0.1948], ["H", "2i", 0.4291, 0.4136, 0.7186], ["In", "2i", 0.1091, 0.3303, 0.1475], ["C", "2i", 0.0274, 0.682, 0.3915], ["C", "2i", 0.0337, 0.6102, 0.2935], ["C", "2i", 0.0456, 0.3096, 0.8429], ["C", "2i", 0.0622, 0.1597, 0.6409], ["C", "2i", 0.1282, 0.7078, 0.7421], ["C", "2i", 0.1361, 0.1467, 0.876], ["C", "2i", 0.1418, 0.078, 0.7725], ["C", "2i", 0.2234, 0.047, 0.0105], ["C", "2i", 0.3194, 0.9618, 0.2346], ["C", "2i", 0.3398, 0.9644, 0.3685], ["C", "2i", 0.3755, 0.3701, 0.1564], ["C", "2i", 0.402, 0.8243, 0.2052], ["C", "2i", 0.4417, 0.831, 0.4692], ["C", "2i", 0.5064, 0.6909, 0.3058], ["C", "2i", 0.4748, 0.3042, 0.5618], ["O", "2i", 0.0325, 0.388, 0.9295], ["S", "2i", 0.3505, 0.8537, 0.034]], "relaxed_in": "r²SCAN+rVV10", "starting_structure": "a measured one from the Crystallography Open Database"}, "values": {"filled_shells": {"N 2p": {"electrons_per_atom": 3.5, "centre_eV": -5.01, "lower_mark_eV": -9.8, "upper_mark_eV": -1.4}, "H 1s": {"electrons_per_atom": 0.7, "centre_eV": -6.01, "lower_mark_eV": -11.3, "upper_mark_eV": -3.8}, "In 5s": {"electrons_per_atom": 0.9, "centre_eV": -4.78, "lower_mark_eV": -10.5, "upper_mark_eV": -1.6}, "In 5p": {"electrons_per_atom": 1.0, "centre_eV": -3.45, "lower_mark_eV": -10.0, "upper_mark_eV": -1.1}, "C 2p": {"electrons_per_atom": 2.9, "centre_eV": -4.93, "lower_mark_eV": -9.5, "upper_mark_eV": -1.2}, "O 2p": {"electrons_per_atom": 4.7, "centre_eV": -4.05, "lower_mark_eV": -7.9, "upper_mark_eV": -0.8}, "S 3p": {"electrons_per_atom": 3.8, "centre_eV": -3.95, "lower_mark_eV": -8.0, "upper_mark_eV": -1.1}}, "shares_within_0.3_eV_of_the_valence_band_top_percent": {"C 2p": 69, "O 2p": 20, "N 2p": 4, "S 3p": 4, "the rest": 2}, "shares_within_0.3_eV_of_the_conduction_band_bottom_percent": {"C 2p": 74, "N 2p": 12, "S 3p": 7, "O 2p": 3, "the rest": 4}, "shares_of_the_highest_filled_state_percent": {"C 2p": 70, "O 2p": 17, "S 3p": 6, "N 2p": 4, "the rest": 2}, "shares_of_the_lowest_empty_state_percent": {"C 2p": 74, "N 2p": 13, "S 3p": 7, "O 2p": 2, "the rest": 4}}, "ground_state": {"method": "r²SCAN+rVV10", "program": "our DFT code", "energy_above_hull_meV_per_atom": 206, "magnetic_order": "none"}, "notes_on_the_results": {"notes": ["What a shell has below the lowest energy that is counted, as in the 2s bands of N, O and F, is left out, so its count can be short. That limit may run through a band here, so the marks and centres of H 1s may depend on it.", "The remaining notes are on the crystal's structure and ground state.", "Its volume ends 10% smaller and its cell's b ends 6% shorter than in the measured structure from which it began. The calculation leaves out thermal and zero-point expansion."]}, "run_times": {"this_property": ["Our DFT code, r²SCAN+rVV10 single point with density of states (66 atoms, 36 k-points, 336-point k-mesh for the density of states): 1.7 min on 16 vCPUs (AMD EPYC)."]}}